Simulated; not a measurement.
{"formula": "Cu3MgFe2O8", "space_group": "R-3m", "property": "surface energy and work function", "of": {"face": "(1 0 -1 1)", "terminations": ["Cu, with Fe at 0.58 Å beneath it as cut", "Fe, with 3 O at 0.62 Å beneath it as cut"]}, "method": {"name": "r²SCAN on a slab", "program": "dft", "known_error": "In our r²SCAN tests on four faces of Fe and Ni, work functions were 0.25 to 1.0 eV too low, and Fe's mean surface energy matched measurement; other magnets' are untested."}, "notes": ["The slab was started in the crystal's magnetic order, and no other was tried at the face.", "The surface stress is rough: in our test on one face of a metal, it went from 0.8 to 1.9 N/m with the mesh and the thickness.", "The moments are sizes, for each element's outermost atoms, however deep those lie. Each is within a sphere whose radius is about 0.4 of its atom's shortest bond, so a change in that bond at the face changes the value by that alone.", "The cut breaks 10.1 Cu–O (1.99 to 2.06 Å) and 6.8 Fe–O (1.87 Å) bonds per nm², for the two new faces together.", "The slab's two sides differ, so its energy and stress are their means, and any pair of numbers is in the order of the terminations.", "The slab's atoms weren't shaken in DFT, so any distortion that orders the orbitals at the face may have been missed. In our tests with a U on six faces whose ions have a choice of orbitals, shaking lowered two surface energies, by 12 and 23%.", "The slab is bare and stoichiometric. A learned potential (PET-OMat) chose its cut and starting positions, from which r²SCAN relaxed it, with its middle held. A reconstruction may have been missed, and no other thickness was tried.", "The remaining notes are on the crystal's structure and ground state.", "r²SCAN binds monovalent Cu in oxides too weakly against divalent Cu and the metal, by about 0.1 eV for each Cu atom in our test against measurement. So it makes Cu₂O unstable against CuO and Cu, though the real one is stable.", "Without a U, r²SCAN can turn an insulating oxide or halide with moments into a metal.", "r²SCAN can give a metal moments that are too large, or that the real one lacks, and can choose the wrong order."], "caution": "Some of these results are doubtful; see the notes after them.", "structure": {"cell": {"a": 5.845, "c": 14.303}, "sites": [["Cu", "9d", 0.5, 0, 0.5], ["Mg", "3a", 0, 0, 0], ["Fe", "6c", 0, 0, 0.379], ["O", "6c", 0, 0, 0.2492], ["O", "18h", 0.1592, 0.8408, 0.0887]], "relaxed_in": "r²SCAN", "starting_structure": "a calculated one, made by putting other elements into a structure from the Materials Project or the Crystallography Open Database and relaxing it with the learned potential PET-OMat", "slab": {"atoms": 42, "thickness_A": 14.3, "surface_cell": {"a": 5.84, "b": 5.84, "gamma": 120.0}}}, "values": {"mean_surface_energy_J_per_m2": 1.63, "work_function_eV": [5.09, 5.65], "mean_tensile_surface_stress_averaged_over_directions_N_per_m": -0.1, "outer_atoms_move_out_from_slab_middle_A": [{"Cu": -0.32}, {"Fe": -0.34}], "moment_within_spheres_of_topmost_atoms_μB": [{"Cu": 0.35, "Fe": 3.32}, {"Cu": 0.87, "Fe": 3.05}], "their_moment_within_spheres_in_the_crystal_μB": [{"Cu": 0.8, "Fe": 3.49}, {"Cu": 0.8, "Fe": 3.49}]}, "ground_state": {"method": "r²SCAN", "program": "dft", "energy_above_hull_meV_per_atom": 4, "magnetic_order": "ferrimagnetic"}, "notes_on_the_results": {"notes": ["Relaxing moves O atoms by up to 1.6 Å, so the values are of a face that has rearranged, and may no longer end as it was cut.", "In r²SCAN+U (U = 2.5 eV on Fe) the crystal is a metal. Here it's relaxed and cut without the U, which our slabs keep only for closed shells, or for magnets with a clear gap. The slab's d or f electrons may still have settled in other orbitals than the crystal's, which isn't checked directly.", "Another cut of this face gives 1.75 J/m², as the mean of its two sides.", "Another cut of this face gives 1.55 J/m²."]}, "run_times": {"this_property": ["The learned potential PET-OMat, first guess at the structure, which DFT may not use (14 atoms): 7 s on 4 vCPUs (AMD EPYC).", "The learned potential PET-OMat, screening and relaxations of candidate slabs, 4 runs: from 80 s (at most 96 atoms, 1 face) to 6.2 min (at most 96 atoms, 12 faces) on 16 vCPUs (AMD EPYC), summing to 14 min.", "r²SCAN relaxation in a fixed cell, 7 runs (spin-polarised, cell with vacuum): from 3.8 min (42 atoms, 49 k-points, 7 steps) to 27 min (84 atoms, 28 k-points, 8 steps) on 16 vCPUs (Intel Xeon), summing to 88 min.", "r²SCAN single point, 12 runs (spin-polarised): from 72 s (14 atoms, 1,400 k-points) to 18 min (84 atoms, 60 k-points, cell with vacuum) on 16 vCPUs (Intel Xeon), summing to 84 min.", "Together these used 50 vCPU-hours.", "These runs were for 7 cuts of its faces together."]}}